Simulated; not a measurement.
{"title": "Dissociative adsorption, on bare Cu(111): RuO₄ dissociates at its bond to O", "sort": "dissociative adsorption", "process": "Steps of this sort occur in chemical vapour and atomic layer deposition. These molecules and this surface are one of many combinations that were calculated for comparison, and need not be a working process.", "equation": "RuO₄ → RuO₃* + O*", "notation": "A star marks what is bound to the surface.", "surface": "bare Cu(111)", "molecules": ["RuO₄, ruthenium tetroxide"], "series": [{"series": "on several surfaces: RuO₄ dissociates at its bond to O", "what_changes": "the surface", "here": "bare Cu(111)"}], "method": {"slab": "The slab was cut from the bulk crystal, with 4 atomic layers. The lowest 2 are held at the bulk's places. The cell has r²SCAN+rVV10's own lattice constants. For this record DFT relaxed all but the 32 held atoms of the slab's 64 (Cu₆₄), in a periodic cell of 10.07 by 10.07 Å at 120° (0.88 nm²) that is 22.5 Å high.", "dft": "Plane-wave PAW DFT in our DFT code, with a cutoff of 540 eV (around which the plane waves fade out), a 4×4 mesh of k-points shifted from Γ by 0.5 and 0.5 of a step, Gaussian smearing of 0.2 eV and a dipole correction. Each gas is one molecule in a box, at the same cutoff. Structures were converged on r²SCAN+rVV10's own forces, to 0.03 eV/Å unless a doubt says otherwise, by our optimiser, in which a learned potential only chooses the next point. Each energy is then a single point with a search for lower electronic states, magnetic ones included. The values in rev-vdW-DF2 and RPBE are such single points on r²SCAN+rVV10's structures, and not those methods' own minima or saddles. RPBE has no dispersion term, so can put a state that dispersion binds, as it does a large adsorbed molecule, far too high.", "search": "Paths were searched with the potential PET-MAD (PET-MAD-S 1.6, learned from r²SCAN without spin), with D3(BJ) added. From 6 choices of reacting atoms it relaxed 224 poses with the bonds half made, tried to climb from 36 of them to saddles, and drove the bonds from 20 other starts, and found 23 paths, repeats included. The choices were of these sorts: over one Cu atom; with the molecule's Ru brought to a Cu atom bonded to nine Cu, and its O to a Cu atom bonded to nine Cu; with only the ligand brought to a Cu atom bonded to nine Cu. A second learned potential made 168 further searches for saddles and relaxed 200 poses of the adsorbed gas. The path that is given began as the second potential's proposal. 7 of the lowest paths were then tried in DFT. The record gives one that runs downhill from the gas if there is one, and otherwise the lowest, preferring those without side reactions. Each saddle has a negative curvature in DFT, and was followed down on both sides. A lower path, or another reaction altogether, may exist. Any barrier between the gas and the path's start wasn't searched for in DFT.", "zero_point_terms": "They are harmonic, from the vibrations of 7 atoms at and around the reacting bonds, with all the others held. Each is for r²SCAN+rVV10's own states, and needn't suit a method whose value is between others.", "warnings": "The optimiser's points go through the program's interface for dynamics, which can warn of a trajectory's energy whenever the search jumps to an unrelated structure. A real change of electronic state at a given structure shows against its single point, and is then listed as a doubt."}, "known_errors": ["This sort of step missed our check against measurements. Against 10 barriers from the gas to the dissociation of H₂, CH₄ and NH₃ on elemental metals, derived from experiments, r²SCAN+rVV10 was off by 0.34 eV on average (55% of their mean size), and too low in 9. Of 24 differences over 0.3 eV between those cases, r²SCAN+rVV10 had the right sign in 24, and was off by 0.26 eV (35%) on average. Most of the references are for a rigid face, where ours relaxes. That of H₂ on Ru is on the way in from the gas, where ours is a later saddle. No precursor was checked.", "In 97 random steps of this kind, searched with one potential, a second search with twice the tries found a path more than 0.1 eV lower, or one with no barrier, in 16, where barriers averaged 0.9 eV. Three slower ones hadn't ended, and neither search can find a mechanism that wasn't among its routes.", "On our structures, mostly of non-metals, VASP's single points repeated 133 of r²SCAN+rVV10's barriers to 0.008 eV on average (1% of their mean size), and 159 reaction energies to 0.012 eV (1%). A finer k-mesh moved such values by under 0.01 eV on average (under 1%), and by 0.17 eV at most.", "Energies are electronic ones, extrapolated to no smearing, with no zero-point, thermal or entropy terms and no spin–orbit coupling. They hold for this slab and coverage, and the slab's size wasn't varied for this case."], "doubts": ["Some of these results are doubtful; see the notes after them."], "reacting_bonds": {"site_and_mechanism": "with the molecule's Ru brought to a Cu atom bonded to nine Cu, and its O to a Cu atom bonded to nine Cu", "bonds_to_break": ["Ru65–O66"], "pairs_that_the_search_drew_together": ["Ru65–Cu60", "O66–Cu59"]}, "outcome": "One saddle was found on the path.", "values": [{"quantity": "barrier, for a later part of the step", "definition": "The energy of the saddle less that of the adsorbed complex. The path itself starts 0.67 eV above the latter, and no barrier between those two was calculated.", "eV": {"r²SCAN+rVV10": 0.75, "rev-vdW-DF2": 0.75, "RPBE": 0.75}, "agreement": "The slab's 2 methods with dispersion span 0.00 eV, or 0% of r²SCAN+rVV10's value.", "zero_point_term_to_add_eV": {"r²SCAN+rVV10": -0.02}}, {"quantity": "saddle's energy from the gas, for a later part of the step", "definition": "The energy of the saddle less that of the reactants apart. It's negative where the saddle lies below the gas's level.", "eV": {"r²SCAN+rVV10": -2.87, "rev-vdW-DF2": -1.83, "RPBE": -0.22}, "agreement": "The slab's 2 methods with dispersion agree on the sign, and span 1.04 eV, or 36% of r²SCAN+rVV10's value. RPBE, without dispersion, has the same sign as r²SCAN+rVV10.", "zero_point_term_to_add_eV": {"r²SCAN+rVV10": -0.05}}, {"quantity": "reverse barrier, for a part of the step", "definition": "The energy of the saddle less that of the path's end.", "eV": {"r²SCAN+rVV10": 0.14, "rev-vdW-DF2": 0.14, "RPBE": 0.2}, "agreement": "The slab's 2 methods with dispersion span 0.00 eV, or 0% of r²SCAN+rVV10's value.", "zero_point_term_to_add_eV": {"r²SCAN+rVV10": -0.01}}, {"quantity": "adsorption energy", "definition": "The energy of the adsorbed complex less that of the reactants apart. It's negative where the gas binds, before it reacts. Only places near the reacting sites were searched.", "eV": {"r²SCAN+rVV10": -3.62, "rev-vdW-DF2": -2.58, "RPBE": -0.97}, "agreement": "The slab's 2 methods with dispersion agree on the sign, and span 1.04 eV, or 29% of r²SCAN+rVV10's value. RPBE, without dispersion, has the same sign as r²SCAN+rVV10.", "zero_point_term_to_add_eV": {"r²SCAN+rVV10": -0.02}}, {"quantity": "reaction energy", "definition": "The energy of the path's end less that of the reactants apart. It's negative where the step releases energy. The product is the minimum in which this path ends, and may not be the lowest.", "eV": {"r²SCAN+rVV10": -3.01, "rev-vdW-DF2": -1.96, "RPBE": -0.42}, "agreement": "The slab's 2 methods with dispersion agree on the sign, and span 1.05 eV, or 35% of r²SCAN+rVV10's value. RPBE, without dispersion, has the same sign as r²SCAN+rVV10.", "zero_point_term_to_add_eV": {"r²SCAN+rVV10": -0.04}}, {"quantity": "reaction energy to the lowest product found", "definition": "The same equation's energy, to the lowest product of a separate search over sites and conformers, which a learned potential proposed and DFT relaxed. No path to that product was calculated. This case's series take this value. Its route or site, before it relaxed: with only the ligand brought to a Cu atom bonded to nine Cu. In it Ru65 is bonded to O68, O67, O69, Cu54, Cu49, Cu50 and Cu53; O66 is bonded to Cu64, Cu59 and Cu60.", "eV": {"r²SCAN+rVV10": -3.25, "rev-vdW-DF2": -2.12, "RPBE": -0.56}, "agreement": "The slab's 2 methods with dispersion agree on the sign, and span 1.13 eV, or 35% of r²SCAN+rVV10's value. RPBE, without dispersion, has the same sign as r²SCAN+rVV10."}], "notes": ["No rate is given, since the barrier or the vibrations that were calculated don't support one."], "states": {"about": "All of these are r²SCAN+rVV10's, unless a key names another method. An atom's number is its place in the cell, and a bonded neighbour is any atom within about 1.3 times the sum of the covalent radii, which at a saddle can be a mere contact. Energies count from the surface before the step, with any arriving gas far away. An imaginary wavenumber is from DFT's curvature along a direction that the optimiser's model gave, so its size is a lower limit. Atoms' moments are Hirshfeld's. Where a molecule has no bound empty level, its LUMO is a state of its box. A d band's centre is taken from 10 eV below the Fermi level to 5 eV above. The dipole is the whole cell's, and is positive where its positive end is on top.", "in_order": [{"state": "the surface before the step", "is": "a minimum", "bonded_neighbours_Å": {"Cu59": "9 Cu at 2.50 to 2.52", "Cu60": "9 Cu at 2.50 to 2.52"}, "bader_charges_e": {"Cu59": -0.03, "Cu60": -0.03}, "work_function_eV": 4.93, "d_band_centres_from_the_fermi_level_eV": {"Cu59": -2.64, "Cu60": -2.64}, "dipole_e_Å": 0.0}, {"state": "the arriving gas", "is": "a molecule of RuO₄", "lengths_Å": {"Ru65–O66": 1.68}, "bonded_neighbours_Å": {"Ru65": "O69 1.68, O66 1.68, O68 1.68, O67 1.68", "O66": "Ru65 1.68"}, "bader_charges_e": {"Ru65": 2.42, "O66": -0.61}, "homo_lumo_gap_eV": {"r²SCAN+rVV10": 3.5}}, {"state": "the adsorbed complex", "is": "a minimum off the path, the lowest that was found with the gas whole, which may lie at another site", "energy_eV": -3.62, "lengths_Å": {"Ru65–O66": 1.92, "O69–Cu61": 1.97, "O67–Cu60": 1.97}, "bonded_neighbours_Å": {"Cu60": "O67 1.97, 9 Cu at 2.45 to 2.62", "Cu61": "O69 1.97, 9 Cu at 2.45 to 2.62", "Ru65": "O68 1.66, O66 1.92, O69 1.92, O67 1.92, Cu64 2.66", "O66": "Ru65 1.92, Cu52 1.97, Cu63 1.97, Cu64 2.20", "O67": "Ru65 1.92, Cu60 1.97, Cu59 1.97, Cu64 2.21", "O69": "Ru65 1.92, Cu61 1.97, Cu49 1.97, Cu64 2.21"}, "bader_charges_e": {"Cu60": 0.22, "Cu61": 0.22, "Ru65": 1.8, "O66": -1.02, "O67": -1.02, "O69": -1.02, "sum over the atoms from the gas": -1.94}, "work_function_eV": 5.48, "dipole_e_Å": -0.26, "other_bonds_since_the_reactants": "Cu49–O69, Cu52–O66, Cu59–O67, Cu60–O67, Cu61–O69, Cu63–O66, Cu64–Ru65, Cu64–O66 and 2 more formed"}, {"state": "the path's start", "is": "a minimum", "energy_eV": -2.95, "lengths_Å": {"Ru65–O66": 2.07, "Ru65–Cu60": 2.48, "O66–Cu59": 2.05}, "other_bonds_since_the_reactants": "Cu53–O68, Cu56–Ru65, Cu56–O68, Cu57–Ru65, Cu57–O67, Cu57–O68, Cu60–O66, Cu61–O67 and 1 more formed"}, {"state": "the saddle", "is": "a saddle", "energy_eV": -2.87, "lengths_Å": {"Ru65–O66": 2.49, "Ru65–Cu60": 2.46, "O66–Cu59": 1.93}, "imaginary_wavenumber_per_cm": 101, "bonded_neighbours_Å": {"Cu59": "O66 1.93, 9 Cu at 2.44 to 2.67", "Cu60": "O66 1.92, 9 Cu at 2.38 to 2.66, Ru65 2.46", "Ru65": "O69 1.65, O67 1.87, O68 1.94, Cu60 2.46, Cu56 2.64, Cu57 2.74", "O66": "Cu64 1.90, Cu60 1.92, Cu59 1.93"}, "bader_charges_e": {"Cu59": 0.25, "Cu60": 0.2, "Ru65": 1.51, "O66": -1.02, "sum over the atoms from the gas": -2.11}, "moments_muB": {"cell": 0.68, "Cu59": 0.0, "Cu60": 0.0, "Ru65": 0.43, "O66": 0.0}, "work_function_eV": 5.56, "dipole_e_Å": -0.3, "other_bonds_since_the_reactants": "Cu53–O68, Cu56–Ru65, Cu56–O68, Cu57–Ru65, Cu57–O67, Cu57–O68, Cu61–O67 and Cu64–O66 formed"}, {"state": "the path's end", "is": "a minimum", "energy_eV": -3.01, "lengths_Å": {"Ru65–O66": 3.21, "Ru65–Cu60": 2.57, "O66–Cu59": 1.86}, "bonded_neighbours_Å": {"Cu59": "O66 1.86, 9 Cu at 2.42 to 2.68", "Cu60": "O66 1.91, 9 Cu at 2.48 to 2.66, Ru65 2.57", "Ru65": "O69 1.65, O68 1.85, O67 1.89, Cu60 2.57, Cu57 2.63, Cu56 2.72", "O66": "Cu64 1.85, Cu59 1.86, Cu60 1.91"}, "bader_charges_e": {"Cu59": 0.26, "Cu60": 0.27, "Ru65": 1.43, "O66": -0.99, "sum over the atoms from the gas": -2.15}, "moments_muB": {"cell": 0.56, "Cu59": 0.0, "Cu60": 0.0, "Ru65": 0.36, "O66": 0.0}, "work_function_eV": 5.51, "dipole_e_Å": -0.27, "other_bonds_since_the_reactants": "Cu53–O68, Cu56–Ru65, Cu56–O68, Cu57–Ru65, Cu57–O67, Cu60–O66, Cu61–O67 and Cu64–O66 formed"}]}, "structures": {"about": "Positions in Å of the reacting groups and the atoms that hold them, with the vacuum along +z. The slab is periodic in its plane, so two bonded atoms may be printed a cell apart. The minima and saddles are r²SCAN+rVV10's.", "the path's start": "Cu53 2.53 5.82 12.28; Cu56 3.75 3.54 12.23; Cu57 5.06 5.95 12.19; Cu59 7.53 1.44 12.31; Cu60 6.26 3.56 11.85; Cu61 7.61 5.87 12.22; Cu64 8.83 3.68 12.29; Ru65 5.57 4.04 14.18; O66 7.28 3.14 13.43; O67 6.39 5.68 13.70; O68 3.90 4.95 13.56; O69 5.37 3.30 15.64", "the saddle": "Cu53 2.50 5.84 12.27; Cu56 3.73 3.57 12.20; Cu57 5.04 5.94 12.14; Cu59 7.54 1.42 12.29; Cu60 6.25 3.57 11.95; Cu61 7.59 5.85 12.25; Cu64 8.86 3.67 12.25; Ru65 5.39 4.15 14.18; O66 7.44 3.03 13.35; O67 6.30 5.71 13.71; O68 3.73 4.97 13.59; O69 5.33 3.09 15.45", "the path's end": "Cu53 2.48 5.84 12.23; Cu56 3.75 3.60 12.24; Cu57 5.04 5.90 12.01; Cu59 7.54 1.36 12.20; Cu60 6.23 3.58 12.22; Cu61 7.57 5.86 12.25; Cu64 8.89 3.68 12.19; Ru65 5.17 4.64 14.31; O66 7.64 2.87 13.29; O67 6.13 6.13 13.66; O68 3.45 4.96 13.71; O69 5.63 3.64 15.54"}, "notes_on_the_results": {"doubts": ["The path's start lies 0.67 eV above the adsorbed complex. No path up to it was converged, so a higher saddle may lie there. Or a much easier way may start from that complex.", "At the path's start Ru65–O66 lengthened by over a fifth already. No saddle was located for that, and one may lie higher.", "The single point of the saddle has a force of 0.40 eV/Å, where the run that made its structure had 0.02. That run had no spin, and the single point has moments.", "The single point of the path's end has a force of 0.35 eV/Å, where the run that made its structure had 0.03. That run had no spin, and the single point has moments."]}, "run_times": ["search for the step's paths with the learned potential PET-MAD and D3(BJ) (69 atoms): 2,506 s on 16 vCPUs (AMD EPYC).", "first guesses at the step's saddles with the learned potential PET-MAD and D3(BJ) (69 atoms): 282 s on 16 vCPUs (AMD EPYC).", "searches for saddles and their ends with a learned potential, and not DFT, 3 runs (69 atoms): 14 to 41 s each on one shared H100.", "turning groups about their bonds, with no energies: 2 s on 4 vCPUs (Intel Xeon).", "relaxations with a learned potential, and not DFT, 2 runs (69 atoms): 25 to 27 s each on one shared H100.", "checks of the proposed structures with the learned potential PET-MAD and D3(BJ), 2 runs (69 atoms): 13 to 138 s each on 8 vCPUs (AMD EPYC).", "r²SCAN+rVV10 relaxation in our DFT code, with the learned potential PET-MAD choosing the steps, 9 runs (64 to 69 atoms): 119 to 2,198 s each on 16 vCPUs (AMD EPYC).", "r²SCAN+rVV10 single point in our DFT code, with a search for lower electronic states, 12 runs (64 to 69 atoms): 710 to 2,480 s each on 16 vCPUs (AMD EPYC).", "r²SCAN+rVV10 relaxation of a molecule in our DFT code, with the learned potential PET-MAD choosing the steps (5 atoms): 27 s on 8 vCPUs (AMD EPYC).", "r²SCAN+rVV10 single point of a molecule in our DFT code, with a search for lower electronic states (5 atoms): 46 s on 8 vCPUs (AMD EPYC).", "r²SCAN+rVV10 search for saddles and their ends in our DFT code, with the learned potential PET-MAD choosing the steps (69 atoms): 10,911 s on 16 vCPUs (AMD EPYC).", "r²SCAN+rVV10 relaxation in our DFT code, with the learned potential PET-MAD choosing the steps, 3 runs (69 atoms): 436 to 628 s each on 32 vCPUs (AMD EPYC, Intel Xeon).", "r²SCAN+rVV10 single point in our DFT code, with a search for lower electronic states, 3 runs (69 atoms): 413 to 1,232 s each on 32 vCPUs (AMD EPYC, Intel Xeon).", "search for the lowest product with the learned potential PET-MAD and D3(BJ) (69 atoms): 454 s on 16 vCPUs (AMD EPYC).", "rev-vdW-DF2 single point in our DFT code, with a search for lower electronic states (69 atoms): 501 s on 32 vCPUs (Intel Xeon).", "RPBE single point in our DFT code, with a search for lower electronic states (69 atoms): 475 s on 32 vCPUs (AMD EPYC).", "rev-vdW-DF2 single point of a molecule in our DFT code, with a search for lower electronic states (5 atoms): 16 s on 8 vCPUs (AMD EPYC).", "RPBE single point of a molecule in our DFT code, with a search for lower electronic states (5 atoms): 10 s on 8 vCPUs (AMD EPYC).", "rev-vdW-DF2 single point in our DFT code, with a search for lower electronic states (64 atoms): 359 s on 16 vCPUs (AMD EPYC).", "RPBE single point in our DFT code, with a search for lower electronic states (64 atoms): 254 s on 16 vCPUs (AMD EPYC).", "rev-vdW-DF2 single points on 3 structures in our DFT code, with a search for lower electronic states (69 atoms): 1,311 s on 32 vCPUs (Intel Xeon).", "RPBE single points on 3 structures in our DFT code, with a search for lower electronic states (69 atoms): 905 s on 32 vCPUs (AMD EPYC).", "r²SCAN+rVV10 force constants by finite differences in our DFT code, 4 runs (64 to 69 atoms): 419 to 2,781 s each on 16 vCPUs (AMD EPYC).", "r²SCAN+rVV10 force constants by finite differences in our DFT code (5 atoms): 113 s on 8 vCPUs (AMD EPYC)."]}